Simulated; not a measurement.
{"formula": "CaSO4", "space_group": "P6_422", "property": "effective masses", "method": {"name": "r²SCAN without spin–orbit coupling or phonons, as the bare bands' conductivity masses, averaged over each edge's carriers at 300 K", "program": "The DFT code and BoltzTraP2 26.3.1"}, "notes": ["A carrier's mass is the harmonic mean over directions.", "The distance to the next band is the least at one k-point, among the states within 0.1 eV of the edge.", "A density-of-states mass gives the effective density of states at 300 K, and can lie under the conductivity mass where a band isn't parabolic.", "The remaining notes are on the crystal's structure and ground state.", "A real form can lie above another if it is made at high pressure or temperature. DFT can also misrank two forms, as r²SCAN puts rutile above anatase, and hcp Co above bcc.", "The gap in r²SCAN is typically 20 to 30% too narrow, by our tests."], "caution": "Some of these results are doubtful; see the notes after them.", "structure": {"cell": {"a": 6.987, "c": 6.28}, "sites": [["Ca", "3c", 0.5, 0, 0], ["S", "3d", 0.5, 0, 0.5], ["O", "12k", 0.1363, 0.4472, 0.6917]], "relaxed_in": "r²SCAN", "starting_structure": "a measured one from the Crystallography Open Database"}, "values": {"electron_mass_mₑ": 0.66, "electron_masses_by_direction_mₑ": {"in the ab plane": 0.67, "along c": 0.65}, "electron_density_of_states_mass_mₑ": 0.65, "effective_density_of_conduction_states_at_300_K_per_cm3": 1.3e+19, "conduction_bottom_at": "Γ", "distance_to_the_next_conduction_band_eV": 1.34, "hole_mass_mₑ": 4.7, "hole_masses_by_direction_mₑ": {"in the ab plane": 5.4, "along c": 3.8}, "hole_density_of_states_mass_mₑ": 4.2, "effective_density_of_valence_states_at_300_K_per_cm3": 2.1e+20, "valence_top_at": "Γ", "distance_to_the_next_valence_band_eV": 0.13}, "ground_state": {"method": "r²SCAN", "program": "dft", "energy_above_hull_meV_per_atom": 13, "magnetic_order": "none"}, "notes_on_the_results": {"notes": ["The remaining notes are on the crystal's structure and ground state.", "The crystal's relaxation began in space group C222 with 18 atoms in the primitive cell, and ended within 0.03 Å of the higher symmetry of space group P6_422.", "The crystal lies 13 meV per atom above another structure of this formula, a measured one (COD 9017811) in space group Cmcm."], "on_the_method": {"known_error": "We have no test on bands as narrow as its holes', whose masses depend strongly on the functional, and whose real carriers often hop as small polarons, while in our tests the electrons' masses of 12 semiconductors were 8% off HSE06's."}}, "run_times": {"this_property": ["r²SCAN single point with band energies, 2 runs (18 atoms, 4×4×4 k-mesh): 16 s (bands at 23 k-points) and 18 s (bands at 28 k-points) on 4 vCPUs (Intel Xeon).", "r²SCAN single point with band energies, 3 runs (18 atoms, 4×4×4 k-mesh): from 15 s (bands at 78 k-points) to 30 s (bands at 320 k-points) on 16 vCPUs, summing to 73 s.", "BoltzTraP2, band interpolation and Boltzmann transport (18 atoms, 7 bands, 105 irreducible k-points): 4 s on 4 vCPUs (AMD EPYC).", "Together these used 22 vCPU-minutes."]}}